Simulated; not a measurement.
{"formula": "HfRh5As", "space_group": "P4/mmm", "property": "relaxed structure and formation energy", "method": {"name": "r²SCAN", "program": "dft", "known_error": "On alloys and other crystals with few anions or none in our tests, it missed measured formation enthalpies by 0.05 eV per atom and volumes by 1.5% on average. Its competing phases and elements may have used any of our builds. Put on one zero, their energies agreed within 0.13 meV per atom in nine of ten, but about one magnetic run in fifty ended in another state."}, "notes": ["A learned potential took the relaxation's first steps, and DFT finished it. No distortion of lower symmetry was looked for, except any that an order of spins or orbitals brings, so the crystal may be unstable against one.", "The values with spin–orbit coupling rest on a further run, with no atom moved. All the others leave it out.", "The hull is built from a list of measured and predicted phases of these elements, in the same method. Most of those were relaxed by a learned potential and then loosely by DFT, which in a few left the potential's cell as it was.", "In our tests the cohesive energies of 22 transition metals missed by 0.4 eV per atom on average, and a compound carries its elements' errors in proportion.", "The states at the Fermi level are averaged over about 0.1 eV.", "A label such as Rh1 counts that element's sites, in the structure's order.", "The formation energy is relative to hcp Hf, fcc Rh and black As (not its usual form).", "Our list of phases has no other structure of this formula, so none was compared."], "values": {"formation_energy_eV_per_atom": -0.643, "energy_above_hull_meV_per_atom": 27, "cohesive_energy_eV_per_atom": 5.85, "band_gap_eV": 0.0, "states_at_fermi_level_per_eV_per_atom": 0.64, "unenhanced_sommerfeld_coefficient_mJ_per_K2_per_mol_of_atoms": 1.51, "density_g_per_cm3": 11.96, "volume_Å3_per_atom": 15.24, "magnetic_order": "none", "formation_energy_with_spin_orbit_eV_per_atom": -0.642, "band_gap_with_spin_orbit_eV": 0.0, "states_at_fermi_level_with_spin_orbit_per_eV_per_atom": 0.65, "dimensions_of_bonding": 3, "is_polar": false, "nearest_neighbours_Å": {"Rh–As": 2.46, "Hf–Rh": 2.78, "Rh–Rh": 2.78}, "neighbours": {"Hf": "12 Rh (8 at 2.78 and 4 at 2.80 Å) [cuboctahedron]", "Rh1": "8 Rh at 2.78 Å and 4 Hf at 2.80 Å [cuboctahedron]", "Rh2": "2 As at 2.46 Å (107° apart), 2 Hf at 2.78 Å and 7 Rh (2 at 2.78, 4 at 2.80 and 1 at 2.92 Å)", "As": "8 Rh at 2.46 Å [AsRh₈ cube]"}, "shortest_distances_of_other_pairs_Å": {"Hf–Hf": 3.96}, "lowest_mixture_of_other_formulas": [{"formula": "HfRh3", "space_group": "Pm-3m", "share_of_atoms": 0.571, "formation_energy_eV_per_atom": -0.779, "structure_is_from": "the Materials Project"}, {"formula": "Rh2As", "space_group": "Fm-3m", "share_of_atoms": 0.429, "formation_energy_eV_per_atom": -0.525, "structure_is_from": "the Materials Project"}], "energy_above_that_mixture_meV_per_atom": 27}, "structure": {"cell": {"a": 3.956, "c": 6.814}, "sites": [["Hf", "1a", 0, 0, 0], ["Rh", "1c", 0.5, 0.5, 0], ["Rh", "4i", 0, 0.5, 0.2857], ["As", "1d", 0.5, 0.5, 0.5]], "relaxed_in": "r²SCAN", "before_relaxation": {"source": "a calculated one from the Alexandria database", "space_group": "P4/mmm", "cell": {"a": 3.989, "c": 6.872}, "sites": [["Hf", "1a", 0, 0, 0], ["Rh", "1c", 0.5, 0.5, 0], ["Rh", "4i", 0, 0.5, 0.2857], ["As", "1d", 0.5, 0.5, 0.5]]}}, "notes_on_the_results": {"notes": ["No lower state came from starting with parallel or opposed spins."]}, "run_times": {"relaxation_and_ground_state": ["The learned potential PET-MAD, first guess at the structure, which DFT may not use (7 atoms): 10 s on 4 vCPUs (AMD EPYC).", "r²SCAN single point, 12 runs: from 8 s (7 atoms, 96 k-points, spin-polarised) to 27 s (14 atoms, 196 k-points, spin-polarised, light settings) on 4 vCPUs (AMD EPYC), summing to 2.8 min.", "r²SCAN single point (14 atoms, 192 k-points, spin-polarised, light settings): 15 s on 16 vCPUs (AMD EPYC).", "r²SCAN relaxation (7 atoms, 384 k-points, 4 steps): 17 s on 4 vCPUs (AMD EPYC).", "r²SCAN relaxation (7 atoms, 810 k-points, 4 steps): 9 s on 16 vCPUs (AMD EPYC).", "r²SCAN single point with band energies (7 atoms, 392 k-points, bands at 205 k-points): 16 s on 4 vCPUs (AMD EPYC).", "r²SCAN single point with density of states (7 atoms, 216 k-points, 1,728-point k-mesh for the density of states): 20 s on 4 vCPUs (AMD EPYC).", "r²SCAN+SOC single point with density of states (7 atoms, 216 k-points, 1,728-point k-mesh for the density of states): 19 s on 16 vCPUs (AMD EPYC).", "Together these used 27 vCPU-minutes."]}}